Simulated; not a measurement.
{"formula": "SiO2", "space_group": "P6_322", "property": "surface energy and band edges", "of": {"face": "(0 0 0 1)", "termination": "half a plane of O, with Si at 0.54 Å beneath it as cut"}, "method": {"name": "r²SCAN on a slab", "program": "dft"}, "notes": ["The cut leaves half of one plane on each side, and a face that ends in a whole plane can have very different values.", "The cut breaks 13.7 Si–O (1.61 Å) bonds per nm², for the two new faces together.", "The slab is bare and stoichiometric. A learned potential (PET-OMat) chose its cut and starting positions, from which r²SCAN relaxed it, with its middle held.", "The remaining notes are on the crystal's structure and ground state.", "The gap in r²SCAN is typically 20 to 30% too narrow, by our tests."], "caution": "Some of these results are doubtful; see the notes after them.", "values": {"surface_energy_J_per_m2": null, "ionisation_energy_eV": null, "electron_affinity_eV": null}, "structure": {"cell": {"a": 5.035, "c": 8.565}, "sites": [["Si", "4f", "1/3", "2/3", 0.063], ["O", "2c", "1/3", "2/3", 0.25], ["O", "6g", 0.4129, 0, 0]], "relaxed_in": "r²SCAN", "starting_structure": "a calculated one from the Materials Project", "slab": {"atoms": 72, "thickness_A": 25.7, "surface_cell": {"a": 5.03, "b": 8.72, "gamma": 90.0}}}, "ground_state": {"method": "r²SCAN", "program": "dft", "energy_above_hull_meV_per_atom": 13, "magnetic_order": "none"}, "notes_on_the_results": {"notes": ["More than 3.5 Å below the face, neighbouring atoms move 0.5 Å against each other as the slab relaxes, so it may no longer be a piece of this crystal. So its figures are unreliable, and none is given as a value.", "The remaining notes are on the crystal's structure and ground state.", "The crystal lies 13 meV per atom above another structure of this formula, a measured one (COD 9005017) in space group P3_221."], "on_the_method": {"known_error": "None applies, since it gives no value."}}, "run_times": {"this_property": ["The learned potential PET-OMat, first guess at the structure, which DFT may not use (12 atoms): 12 s on 4 vCPUs (AMD EPYC).", "The learned potential PET-OMat, screening and relaxations of candidate slabs, 3 runs (at most 128 atoms): from 1.9 min (1 face) to 16 min (12 faces) on 16 vCPUs (AMD EPYC), summing to 22 min.", "r²SCAN relaxation in a fixed cell, 8 runs (cell with vacuum): from 26 s (48 atoms, 8 k-points, 8 steps) to 2.1 min (132 atoms, 4 k-points, 13 steps) on 16 vCPUs (AMD EPYC), summing to 10 min.", "r²SCAN single point, 10 runs (cell with vacuum): from 14 s (84 atoms, 2 k-points) to 47 s (132 atoms, 6 k-points) on 16 vCPUs (AMD EPYC), summing to 4.0 min.", "r²SCAN single point, 3 runs: from 11 s (12 atoms, 90 k-points) to 15 s (24 atoms, 36 k-points) on 4 vCPUs (AMD EPYC), summing to 39 s.", "r²SCAN single point with band energies, 4 runs (cell with vacuum): from 57 s (72 atoms, 12 k-points, bands at 22 k-points) to 2.0 min (132 atoms, 6 k-points, bands at 14 k-points) on 16 vCPUs (AMD EPYC), summing to 5.6 min.", "r²SCAN single point with band energies (12 atoms, 48 k-points, bands at 1 k-point): 6 s on 4 vCPUs (AMD EPYC).", "HSE06 single point with band energies (12 atoms, 48 k-points, bands at 2 k-points): 14 s on 16 vCPUs (AMD EPYC).", "HSE06 single point, 2 runs (cell with vacuum): 59 s (84 atoms, 2 k-points) and 77 s (72 atoms, 4 k-points) on 16 vCPUs (AMD EPYC).", "Together these used 12 vCPU-hours.", "These runs were for 4 cuts of its faces together."]}}